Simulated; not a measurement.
{"formula": "CdSnAs2", "space_group": "P-4m2", "property": "relaxed structure and formation energy", "method": {"name": "r²SCAN+rVV10", "program": "dft", "known_error": "On compounds with a large volume per atom in our tests, it missed measured formation enthalpies by 0.06 eV per atom and volumes by 1.7% on average. Its competing phases and elements may have used one too. Put on one zero, their energies agreed within 0.13 meV per atom in nine of ten, but about one magnetic run in fifty ended in another state."}, "notes": ["A learned potential took the relaxation's first steps, and DFT finished it. No distortion of lower symmetry was looked for, except any that an order of spins or orbitals brings, so the crystal may be unstable against one.", "The values with spin–orbit coupling rest on a further run, with no atom moved. All the others leave it out.", "The hull is built from a list of measured and predicted phases of these elements, in the same method. Most of those were relaxed by a learned potential and then loosely by DFT, which in a few left the potential's cell as it was.", "The relaxed crystal is itself among the listed phases, one from the Materials Project."], "caution": "Some of these results are doubtful; see the notes after them.", "structure": {"cell": {"a": 4.254, "c": 6.175}, "sites": [["Cd", "1a", 0, 0, 0], ["Sn", "1c", 0.5, 0.5, 0.5], ["As", "2g", 0, 0.5, 0.2482]], "relaxed_in": "r²SCAN+rVV10", "before_relaxation": {"source": "a calculated one from the Materials Project", "space_group": "P-4m2", "cell": {"a": 4.359, "c": 6.192}, "sites": [["Cd", "1a", 0, 0, 0], ["Sn", "1c", 0.5, 0.5, 0.5], ["As", "2g", 0, 0.5, 0.2482]]}}, "values": {"formation_energy_eV_per_atom": -0.157, "energy_above_hull_meV_per_atom": 24, "cohesive_energy_eV_per_atom": 2.89, "band_gap_eV": 0.0, "states_at_fermi_level_per_eV_per_atom": 0.013, "unenhanced_sommerfeld_coefficient_mJ_per_K2_per_mol_of_atoms": 0.03, "density_g_per_cm3": 5.66, "volume_Å3_per_atom": 27.93, "magnetic_order": "none", "formation_energy_with_spin_orbit_eV_per_atom": -0.156, "band_gap_with_spin_orbit_eV": 0.0, "states_at_fermi_level_with_spin_orbit_per_eV_per_atom": 0.009, "dimensions_of_bonding": 3, "is_polar": false, "nearest_neighbours_Å": {"Cd–As": 2.62, "Sn–As": 2.63}, "neighbours": {"Cd": "4 As at 2.62 Å [CdAs₄ tetrahedron]", "Sn": "4 As at 2.63 Å [SnAs₄ tetrahedron]", "As": "2 Cd at 2.62 Å and 2 Sn at 2.63 Å"}, "lowest_mixture_of_other_formulas": [{"formula": "Cd2SnAs4", "space_group": "Pnma", "share_of_atoms": 0.533, "formation_energy_eV_per_atom": -0.145, "structure_is_by_analogy": true}, {"formula": "Sn4As3", "space_group": "R-3m", "share_of_atoms": 0.304, "formation_energy_eV_per_atom": -0.087, "structure_is_from": "the Materials Project"}, {"formula": "Cd3As2", "space_group": "I4_1/acd", "share_of_atoms": 0.163, "formation_energy_eV_per_atom": -0.152, "structure_is_from": "the Materials Project"}], "energy_above_that_mixture_meV_per_atom": -28}, "measured": ["Measured on CdSnAs2 (chalcopyrite, I-42d): band gap 0.26 eV (298 K).", "Measured on CdSnAs2 (chalcopyrite, I-42d): band gap 0.26 eV.", "Measured on CdSnAs2 (chalcopyrite, I-42d): density 5.72 g/cm³.", "Measured on CdSnAs2 (I-42d): formation enthalpy -60.7 kJ/mol, or -0.157 eV/atom."], "notes_on_the_results": {"notes": ["The states at the Fermi level are averaged over about 0.1 eV. The mesh of k-points doesn't resolve so few, so they and the Sommerfeld coefficient are only rough.", "Through its 4 As, Cd shares corners with 4 Cd (Cd–As–Cd 108°) and 8 Sn. Through its 4 As, Sn shares corners with 8 Cd and 4 Sn (Sn–As–Sn 108°).", "The formation energy is relative to hcp Cd, grey Sn and grey As.", "The crystal lies 24 meV per atom above another structure of this formula, one from the Materials Project in space group I-42d. That structure has a formation energy of −0.181 eV per atom and 28.0 Å³ per atom, and is listed with 8 atoms in its primitive cell. On its own mesh of k-points, that structure's gap is 0.1 eV in r²SCAN+rVV10 (a full calculation, which looks between those k-points, may find it up to 1 eV narrower, or closed). The Materials Project or the COD lists a sample in that space group.", "No moments survive from a start with parallel spins.", "Any gap is under 0.05 eV, as the valence and conduction bands touch or nearly do.", "With spin–orbit coupling any gap is at most 0.02 eV.", "Its bands, in r²SCAN+rVV10, touch or overlap only slightly, and that functional can close a real gap."]}, "run_times": {"relaxation_and_ground_state": ["The learned potential PET-MAD, first guess at the structure, which DFT may not use (4 atoms): 12 s on 4 vCPUs (AMD EPYC).", "r²SCAN+rVV10 single point, 3 runs (4 atoms): from 9 s (256 k-points, light settings) to 11 s (256 k-points, spin-polarised, light settings) on 4 vCPUs (AMD EPYC), summing to 30 s.", "r²SCAN+rVV10 relaxation (4 atoms, 360 k-points, 5 steps): 19 s on 4 vCPUs (AMD EPYC).", "r²SCAN+rVV10 relaxation (4 atoms, 1,936 k-points, 3 steps): 16 s on 16 vCPUs (AMD EPYC).", "r²SCAN+rVV10 single point with band energies, 3 runs (4 atoms, 392 k-points): from 8 s (bands at 3 k-points) to 19 s (bands at 193 k-points) on 4 vCPUs (AMD EPYC), summing to 37 s.", "r²SCAN+rVV10 single point with band energies (4 atoms, 392 k-points, bands at 603 k-points): 12 s on 16 vCPUs (AMD EPYC).", "r²SCAN+rVV10 single point with density of states (4 atoms, 1,372 k-points): 35 s on 4 vCPUs (AMD EPYC).", "r²SCAN+rVV10+SOC single point with density of states (4 atoms, 1,372 k-points): 52 s on 16 vCPUs (AMD EPYC).", "r²SCAN+rVV10+SOC single point with band energies (4 atoms, 1,372 k-points, bands at 12 k-points): 18 s on 16 vCPUs (AMD EPYC).", "Together these used 35 vCPU-minutes."]}}